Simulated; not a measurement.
{"formula": "MnCoB3", "space_group": "Cmcm", "property": "surface energy and work function", "of": {"face": "(0 0 1)", "termination": "MnCoB3, with MnCoB3 at 1.49 Å beneath it as cut"}, "method": {"name": "r²SCAN on a slab", "program": "dft", "known_error": "In our r²SCAN tests on four faces of Fe and Ni, work functions were 0.25 to 1.0 eV too low, and Fe's mean surface energy matched measurement; other magnets' are untested."}, "notes": ["The slab was started in the crystal's magnetic order, and no other was tried at the face.", "The surface stress is rough: in our test on one face of a metal, it went from 0.8 to 1.9 N/m with the mesh and the thickness.", "The moments are sizes, for each element's outermost atoms, however deep those lie. Each is within a sphere whose radius is about 0.4 of its atom's shortest bond, so a change in that bond at the face changes the value by that alone.", "The cut breaks 31.0 Mn–B (2.27 to 2.28 Å), 15.5 Co–B (2.14 to 2.15 Å), 11.6 B–B (1.73 to 1.77 Å), 11.6 Mn–Mn (2.98 to 2.99 Å), 7.7 Co–Co (2.62 to 2.64 Å) and 7.7 Mn–Co (2.73 Å) bonds per nm², for the two new faces together.", "The slab is bare and stoichiometric. A learned potential (PET-OMat) chose its cut and starting positions, from which r²SCAN relaxed it. A reconstruction may have been missed, and no other thickness was tried.", "The remaining notes are on the crystal's structure and ground state.", "r²SCAN puts the magnetic metals Cr, Fe and Co too low in energy beside many of their compounds, so one that has been made can seem unstable, most of all where that element is among its competing phases.", "r²SCAN can give a metal moments that are too large, or that the real one lacks, and can choose the wrong order."], "values": {"surface_energy_J_per_m2": 2.77, "work_function_eV": 5.19, "tensile_surface_stress_averaged_over_directions_N_per_m": 3.1, "outer_atoms_move_out_from_slab_middle_A": {"Mn": -0.05, "Co": -0.15, "B": {"least": -0.1, "greatest": 0.02}}, "moment_within_spheres_of_topmost_atoms_μB": {"Mn": 2.95, "Co": 1.16}, "their_moment_within_spheres_in_the_crystal_μB": {"Mn": 2.59, "Co": 0.47}}, "structure": {"cell": {"a": 2.955, "b": 17.491, "c": 2.979}, "sites": [["Mn", "4c", 0, 0.0741, 0.25], ["Co", "4c", 0, 0.7953, 0.25], ["B", "4c", 0, 0.3756, 0.25], ["B", "4c", 0, 0.4749, 0.25], ["B", "4c", 0, 0.679, 0.25]], "relaxed_in": "r²SCAN", "starting_structure": "a calculated one from the Alexandria database", "slab": {"atoms": 80, "thickness_A": 11.9, "surface_cell": {"a": 5.91, "b": 8.87, "gamma": 99.5}}}, "ground_state": {"method": "r²SCAN", "program": "dft", "energy_above_hull_meV_per_atom": 28, "magnetic_order": "antiferromagnetic"}, "run_times": {"this_property": ["The learned potential PET-OMat, first guess at the structure, which DFT may not use (20 atoms): 10 s on 4 vCPUs (AMD EPYC).", "The learned potential PET-OMat, screening and relaxations of candidate slabs, 4 runs: from 70 s (at most 96 atoms, 1 face) to 3.6 min (at most 170 atoms, 6 faces) on 16 vCPUs (AMD EPYC), summing to 9.2 min.", "r²SCAN relaxation in a fixed cell (120 atoms, 20 k-points, spin-polarised, cell with vacuum, 8 steps): 11 s on one H100 GPU.", "r²SCAN single point, 2 runs (spin-polarised): 3.0 min (20 atoms, 1,386 k-points) and 11 min (120 atoms, 42 k-points, cell with vacuum) on 16 vCPUs.", "r²SCAN relaxation in a fixed cell, 2 runs (spin-polarised, cell with vacuum): 46 s (40 atoms, 91 k-points, 4 steps) and 96 s (80 atoms, 35 k-points, 5 steps) on 16 vCPUs.", "r²SCAN single point, 4 runs (spin-polarised): from 55 s (20 atoms, 1,540 k-points) to 1.8 min (80 atoms, 70 k-points, cell with vacuum) on 16 vCPUs, summing to 5.3 min.", "Together these used 8.3 vCPU-hours and 11 s of an H100.", "These runs were for 3 cuts of its faces together."]}}